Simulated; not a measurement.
{"material": "CoAl(110) on C-ended WC(0001) (tungsten carbide structure)", "family": "metal films on conducting carbides and nitrides", "design": {"metal": "CoAl(110)", "substrate": "WC(0001):C"}, "interface": "CoAl(110) on C-ended WC(0001) (tungsten carbide structure)", "metal_structure": "caesium chloride", "model": "A clean film on a clean face, at 0 K. It is strained to a common cell with at least six of its atoms to a layer, and never to a smaller one or a multiple of that, even where the two lattices match, so it usually meets the face at many different sites. The work of adhesion is the work to part them, or twice the metal's surface energy if that is less. The contact angle follows from it by the Young–Dupré equation.", "method": "r²SCAN+rVV10 with PAW at 450 eV, in the DFT code. The learned potential PET-MAD searched for the face's reconstruction and the film's placing, and DFT relaxed the lowest that it found, with the ceramic's lower half held and the film's outer layers rigid. There is no dipole correction. Each material's crystal and surface energy, and an insulator's band edges, were calculated once beforehand, and aren't among this design's timed runs.", "check_against_measurements": {"summary": "The work of adhesion was compared with published wetting, mostly read at second hand (Samsonov 1980, Xiao 1996, Nicholas 1998, Frage 2002, and others). Nearly all is of liquid drops, whose works were divided by 0.78, the median ratio of the liquids' measured tensions to the calculated surface energies. Only six pairs on these crystals were scored, too few for a verdict. Changes between Ag, Cu, Co and Ni on TiN were 0.89 J/m² off, against 1.68 for predicting none. The one change of substrate was 2.7 J/m² off, against a single doubtful angle for Co on ZrN, so the least change is supported only for a change of metal. On TiN and TiC, Ag, Cu, Co and Sn came out 0.5 to 1.2 J/m² too high. Pairs that reacted in the laboratory or were disputed were left out, though some are allowed here, such as Co on TiC. The angle was not scored, and the height is unchecked. Those six are all on the rock salt structure. Two that were found later, Cu on Mo₂C and Ag on Ti₂SnC, were missed by 0.1 and 0.2 J/m². The second was calculated to wet fully, so its value is just twice silver's surface energy. The other structures are unchecked, as are films of Sb, Bi and compounds.", "properties": {"work of adhesion": {"bar": "missed, with an error in a change of 1.30 J/m² where at most 0.45 was allowed, on 4 independent changes where 8 were needed", "least_change_taken_as_resolved": "1.5 J/m²"}}}, "warnings": ["The film is perfectly ordered, and none of its elements is let gather at a face. Its contact angle is only formal."], "work_of_adhesion_J_per_m2": 5.35, "work_to_part_J_per_m2": 5.83, "work_to_part_before_sides_relax_J_per_m2": 7.34, "work_to_part_by_PET_MAD_J_per_m2": 5.78, "given_back_as_sides_relax_J_per_m2": {"film": 0.52, "ceramic": 0.98}, "contact_angle_degrees": 0, "metal_surface_energy_J_per_m2": 2.67, "ceramic_surface_energy_mean_of_both_faces_J_per_m2": 5.39, "first_layer_above_highest_ceramic_atom_angstrom": 1.35, "first_layer_to_nearest_ceramic_atom": {"Al–W": {"least_angstrom": 2.74, "mean_angstrom": 2.95, "film_atoms": 7, "film_atoms_near_the_least": 6, "near_means_within_angstrom": 0.35}, "Al–C": {"least_angstrom": 1.88, "mean_angstrom": 1.97, "film_atoms": 7, "film_atoms_near_the_least": 7, "near_means_within_angstrom": 0.35}, "Co–W": {"least_angstrom": 2.62, "mean_angstrom": 2.86, "film_atoms": 7, "film_atoms_near_the_least": 5, "near_means_within_angstrom": 0.35}, "Co–C": {"least_angstrom": 1.79, "mean_angstrom": 1.88, "film_atoms": 7, "film_atoms_near_the_least": 7, "near_means_within_angstrom": 0.35}}, "in_the_top_angstrom_of_a_cell_of_the_bare_face": "1 C", "area_angstrom2": 80.5, "film_principal_strains": [0.045, -0.0201], "angle_as_laid_between_film_shortest_in_plane_bond_and_face_shortest_repeat_degrees": 17.5, "k_mesh": [5, 2, 1], "crystals": ["CoAl is indexed in Pm-3m, with a = 2.818 Å, as DFT relaxed it. It started from the Materials Project's entry mp-284, which PET-MAD relaxed first."], "structure_relaxed_by_PET_MAD": {"cell_angstrom": [[-0.0, 5.035, 0.0], [-15.987, -2.517, 0.0], [0.0, 0.0, 25.431]], "elements": ["W", "W", "W", "W", "W", "W", "W", "W", "W", "W", "W", "C", "C", "C", "C", "C", "C", "C", "C", "C", "C", "C", "W", "W", "W", "W", "W", "W", "W", "W", "W", "W", "W", "C", "C", "C", "C", "C", "C", "C", "C", "C", "C", "C", "W", "W", "W", "W", "W", "W", "W", "W", "W", "W", "W", "C", "C", "C", "C", "C", "C", "C", "C", "C", "C", "C", "Al", "Al", "Al", "Al", "Al", "Al", "Al", "Co", "Co", "Co", "Co", "Co", "Co", "Co", "Al", "Al", "Al", "Al", "Al", "Al", "Al", "Co", "Co", "Co", "Co", "Co", "Co", "Co", "Al", "Al", "Al", "Al", "Al", "Al", "Al", "Co", "Co", "Co", "Co", "Co", "Co", "Co", "Al", "Al", "Al", "Al", "Al", "Al", "Al", "Co", "Co", "Co", "Co", "Co", "Co", "Co"], "positions_angstrom": [[-14.534, -0.0, 5.5], [-11.627, -0.0, 5.5], [-13.08, 2.517, 5.5], [-8.72, -0.0, 5.5], [-10.174, 2.517, 5.5], [-5.814, -0.0, 5.5], [-7.267, 2.517, 5.5], [-2.907, -0.0, 5.5], [-4.36, 2.517, 5.5], [-0.0, 5.034, 5.5], [-1.454, 2.517, 5.5], [-14.534, 1.678, 6.859], [-11.627, 1.678, 6.859], [-13.08, -0.839, 6.859], [-8.72, 1.678, 6.859], [-10.174, -0.839, 6.859], [-5.814, 1.678, 6.859], [-7.267, -0.839, 6.859], [-2.907, 1.678, 6.859], [-4.36, 4.195, 6.859], [-0.0, 1.678, 6.859], [-1.454, 4.195, 6.859], [-14.533, 0.0, 8.296], [-11.627, 0.0, 8.296], [-13.08, 2.517, 8.296], [-8.72, 0.0, 8.296], [-10.173, 2.517, 8.296], [-5.813, 0.0, 8.296], [-7.267, 2.517, 8.296], [-2.907, 0.0, 8.296], [-4.36, 2.517, 8.296], [0.0, 0.0, 8.296], [-1.453, 2.517, 8.296], [-14.53, 1.676, 9.722], [-11.637, 1.671, 9.684], [-13.08, -0.832, 9.705], [-8.721, 1.675, 9.691], [-10.165, -0.832, 9.694], [-5.829, 1.68, 9.707], [-7.263, -0.83, 9.723], [-2.908, 1.672, 9.695], [-4.36, 4.198, 9.704], [0.018, 1.68, 9.716], [-1.439, 4.199, 9.7], [-14.514, 0.021, 11.21], [-11.601, -0.004, 11.16], [-13.061, 2.526, 11.159], [-8.724, 0.002, 11.187], [-10.198, 2.512, 11.098], [-5.827, 0.009, 11.198], [-7.279, 2.55, 11.181], [-2.907, -0.03, 11.176], [-4.369, 2.499, 11.147], [0.014, 5.042, 11.216], [-1.459, 2.502, 11.153], [-14.433, 1.776, 12.603], [-11.619, 1.653, 12.522], [-13.02, -0.858, 12.405], [-8.851, 1.754, 12.373], [-10.117, -0.962, 12.496], [-5.819, 1.696, 12.498], [-7.25, -0.75, 12.538], [-2.981, 1.666, 12.44], [-4.37, 4.088, 12.434], [-0.039, 1.697, 12.468], [-1.433, 4.156, 12.44], [-1.664, 1.705, 13.939], [-15.64, 0.775, 13.841], [-3.84, 0.136, 13.967], [-8.401, 1.356, 14.178], [-6.312, 3.079, 13.954], [-10.974, 0.022, 13.937], [-12.965, 2.706, 13.866], [-4.03, 2.608, 13.839], [-1.694, 4.249, 14.237], [-6.215, 0.458, 13.909], [-10.377, 2.502, 13.713], [-8.546, -0.97, 13.925], [-13.378, 0.188, 13.89], [-15.436, -1.807, 13.981], [-2.894, 3.31, 15.996], [-0.521, 0.113, 16.026], [-5.113, 1.55, 15.944], [-9.678, 3.064, 15.968], [-7.397, -0.242, 15.997], [-12.001, 1.248, 15.977], [-14.282, -0.652, 15.927], [-2.832, 0.838, 15.99], [-0.577, 2.595, 15.975], [-5.132, 4.062, 15.927], [-9.723, 0.533, 15.957], [-7.376, 2.312, 15.996], [-11.962, -1.264, 15.844], [-14.25, 1.871, 15.919], [-1.699, 1.742, 17.938], [-15.402, 1.023, 17.938], [-3.982, -0.056, 17.938], [-8.55, 1.383, 17.938], [-6.266, 3.181, 17.938], [-10.834, -0.415, 17.938], [-13.118, 2.821, 17.938], [-3.982, 2.462, 17.938], [-1.699, 4.26, 17.938], [-6.266, 0.663, 17.938], [-10.834, 2.102, 17.938], [-8.55, -1.135, 17.938], [-13.118, 0.304, 17.938], [-15.402, -1.494, 17.938], [-2.84, 3.36, 19.931], [-0.557, 0.124, 19.931], [-5.124, 1.562, 19.931], [-9.692, 3.001, 19.931], [-7.408, -0.236, 19.931], [-11.976, 1.203, 19.931], [-14.26, -0.595, 19.931], [-2.84, 0.843, 19.931], [-0.557, 2.641, 19.931], [-5.124, 4.08, 19.931], [-9.692, 0.484, 19.931], [-7.408, 2.282, 19.931], [-11.976, -1.314, 19.931], [-14.26, 1.922, 19.931]]}, "structure_relaxed_by_DFT": {"cell_angstrom": [[-0.0, 5.035, 0.0], [-15.987, -2.517, 0.0], [0.0, 0.0, 25.431]], "elements": ["W", "W", "W", "W", "W", "W", "W", "W", "W", "W", "W", "C", "C", "C", "C", "C", "C", "C", "C", "C", "C", "C", "W", "W", "W", "W", "W", "W", "W", "W", "W", "W", "W", "C", "C", "C", "C", "C", "C", "C", "C", "C", "C", "C", "W", "W", "W", "W", "W", "W", "W", "W", "W", "W", "W", "C", "C", "C", "C", "C", "C", "C", "C", "C", "C", "C", "Al", "Al", "Al", "Al", "Al", "Al", "Al", "Co", "Co", "Co", "Co", "Co", "Co", "Co", "Al", "Al", "Al", "Al", "Al", "Al", "Al", "Co", "Co", "Co", "Co", "Co", "Co", "Co", "Al", "Al", "Al", "Al", "Al", "Al", "Al", "Co", "Co", "Co", "Co", "Co", "Co", "Co", "Al", "Al", "Al", "Al", "Al", "Al", "Al", "Co", "Co", "Co", "Co", "Co", "Co", "Co"], "positions_angstrom": [[-14.534, -0.0, 5.5], [-11.627, -0.0, 5.5], [-13.08, 2.517, 5.5], [-8.72, -0.0, 5.5], [-10.174, 2.517, 5.5], [-5.814, -0.0, 5.5], [-7.267, 2.517, 5.5], [-2.907, -0.0, 5.5], [-4.36, 2.517, 5.5], [-0.0, 5.034, 5.5], [-1.454, 2.517, 5.5], [-14.534, 1.678, 6.859], [-11.627, 1.678, 6.859], [-13.08, -0.839, 6.859], [-8.72, 1.678, 6.859], [-10.174, -0.839, 6.859], [-5.814, 1.678, 6.859], [-7.267, -0.839, 6.859], [-2.907, 1.678, 6.859], [-4.36, 4.195, 6.859], [-0.0, 1.678, 6.859], [-1.454, 4.195, 6.859], [-14.533, 0.0, 8.296], [-11.627, 0.0, 8.296], [-13.08, 2.517, 8.296], [-8.72, 0.0, 8.296], [-10.173, 2.517, 8.296], [-5.813, 0.0, 8.296], [-7.267, 2.517, 8.296], [-2.907, 0.0, 8.296], [-4.36, 2.517, 8.296], [0.0, 0.0, 8.296], [-1.453, 2.517, 8.296], [-14.525, 1.678, 9.682], [-11.637, 1.668, 9.663], [-13.077, -0.834, 9.672], [-8.724, 1.686, 9.671], [-10.167, -0.831, 9.676], [-5.819, 1.681, 9.688], [-7.265, -0.825, 9.696], [-2.92, 1.663, 9.675], [-4.354, 4.204, 9.698], [0.012, 1.671, 9.677], [-1.441, 4.2, 9.695], [-14.513, -0.005, 11.152], [-11.606, -0.006, 11.143], [-13.059, 2.508, 11.12], [-8.73, 0.007, 11.162], [-10.215, 2.522, 11.08], [-5.826, 0.016, 11.162], [-7.294, 2.552, 11.153], [-2.894, -0.021, 11.202], [-4.365, 2.516, 11.139], [0.037, 5.031, 11.192], [-1.472, 2.49, 11.102], [-14.41, 1.676, 12.438], [-11.651, 1.64, 12.533], [-13.049, -0.857, 12.346], [-8.871, 1.767, 12.338], [-10.138, -0.943, 12.443], [-5.876, 1.675, 12.416], [-7.282, -0.771, 12.462], [-2.97, 1.71, 12.433], [-4.37, 4.114, 12.429], [-0.069, 1.727, 12.372], [-1.376, 4.064, 12.397], [-1.623, 2.025, 13.869], [-15.568, 1.188, 13.942], [-3.902, 0.326, 13.898], [-8.374, 1.469, 14.126], [-6.242, 3.145, 13.832], [-10.914, 0.095, 13.882], [-12.966, 2.848, 13.839], [-3.932, 2.778, 13.835], [-1.741, 4.512, 14.095], [-6.25, 0.52, 13.86], [-10.396, 2.555, 13.695], [-8.51, -0.899, 13.892], [-13.369, 0.401, 13.681], [-15.424, -1.372, 13.976], [-2.852, 3.554, 15.928], [-0.53, 0.337, 15.94], [-5.101, 1.722, 15.878], [-9.656, 3.223, 15.908], [-7.381, -0.087, 15.943], [-11.959, 1.433, 15.904], [-14.229, -0.406, 15.866], [-2.822, 1.075, 15.9], [-0.549, 2.835, 15.92], [-5.117, 4.217, 15.859], [-9.704, 0.694, 15.899], [-7.35, 2.479, 15.917], [-11.941, -1.086, 15.778], [-14.221, 2.107, 15.84], [-1.677, 1.939, 17.866], [-15.38, 1.22, 17.866], [-3.961, 0.141, 17.866], [-8.528, 1.579, 17.866], [-6.244, 3.377, 17.866], [-10.812, -0.219, 17.866], [-13.096, 3.018, 17.866], [-3.961, 2.658, 17.866], [-1.677, 4.456, 17.866], [-6.245, 0.86, 17.866], [-10.812, 2.298, 17.866], [-8.528, -0.938, 17.866], [-13.096, 0.5, 17.866], [-15.38, -1.298, 17.866], [-2.819, 3.557, 19.858], [-0.535, 0.321, 19.858], [-5.103, 1.759, 19.858], [-9.67, 3.198, 19.858], [-7.386, -0.039, 19.858], [-11.954, 1.4, 19.858], [-14.238, -0.399, 19.858], [-2.819, 1.04, 19.858], [-0.535, 2.838, 19.858], [-5.103, 4.276, 19.858], [-9.67, 0.68, 19.858], [-7.386, 2.478, 19.858], [-11.954, -1.118, 19.858], [-14.238, 2.119, 19.858]]}, "work_of_adhesion_is_capped": "The calculated work to part is larger than the metal's own work of cohesion, so the work of adhesion is the latter. The work to part is the interface's, and a margin of under about 0.1 J/m² doesn't settle which would break first.", "notes_on_the_results": {"warnings": ["The ceramic's top, from which the height is taken, is at its highest C, and 0.26 Å above the bare face's. Of the atoms in its outer 1 Å, 8 of 11 C have risen by 0.12 to 0.26 Å. The rest have kept their heights within 0.1 Å."]}, "run_times": ["search of a film's placings with PET-MAD (122 atoms): 79 s on 16 vCPUs (Intel Xeon).", "r²SCAN+rVV10 relaxation of a slab, 5 runs (56 to 122 atoms): 99 to 685 s each on 16 vCPUs (AMD EPYC, Intel Xeon)."]}